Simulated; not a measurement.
{"formula": "Sr2NiIrO6", "space_group": "P1", "property": "band gap", "method": {"name": "HSE06, without phonons or spin–orbit coupling", "program": "dft", "known_error": "In our tests on 44 magnetic insulators of 3d metals, HSE06 missed the measured gap, mostly an edge of absorption, by 0.7 eV on average, and was usually too wide."}, "notes": ["Whether the gap is direct is judged in the zone of the magnetic cell, which is twice as large as the crystal's primitive cell and folds its bands.", "Spin–orbit coupling, which is left out, may change this gap.", "An atomic sphere holds only a third to three quarters of a 4d or 5d ion's spin.", "The remaining notes are on the crystal's structure and ground state.", "The crystal's structure is within 0.1 Å of space group C2/m.", "The magnetic orders were compared without spin–orbit coupling, which is strong on Ir, and can change which is lowest.", "r²SCAN+U can choose the wrong magnetic order, or give one to a crystal that really has none."], "caution": "Some of these results are doubtful; see the notes after them.", "structure": {"cell": {"a": 5.537, "b": 5.543, "c": 5.554, "alpha": 60.86, "beta": 60.31, "gamma": 60.15}, "sites": [["Sr", "1a", 0, 0, 0], ["Sr", "1a", 0.4992, 0.506, 0.4954], ["Ni", "1a", 0.7492, 0.7511, 0.7495], ["Ir", "1a", 0.2497, 0.2521, 0.2484], ["O", "1a", 0.0096, 0.4417, 0.5451], ["O", "1a", 0.0411, 0.9766, 0.4595], ["O", "1a", 0.464, 0.5241, 0.0306], ["O", "1a", 0.4888, 0.0704, 0.9456], ["O", "1a", 0.5244, 0.9859, 0.4587], ["O", "1a", 0.9676, 0.5239, 0.0448]], "relaxed_in": "r²SCAN+U (U = 2.4 eV on Ni)", "starting_structure": "a calculated one from the Materials Project"}, "values": {"band_gap_eV": 1.97, "gap_type": "indirect, but nearly direct", "least_direct_gap_eV": 1.99, "band_gap_with_spin_orbit_eV": null, "sizes_of_the_largest_moments_within_atomic_spheres_μB": {"Ni": 1.71, "Ir": 1.22, "O": 0.2}}, "ground_state": {"method": "r²SCAN+U", "program": "dft", "energy_above_hull_meV_per_atom": 0, "band_gap_eV": 0.83, "band_gap_with_spin_orbit_eV": 0.65, "magnetic_order": "antiferromagnetic"}, "notes_on_the_results": {"notes": ["HSE06 can hold up moments and open a false gap in a compound of a 4d or 5d metal that is really a metal, as many ruthenates and molybdates are.", "HSE06 with spin–orbit coupling isn't set up here for magnets. The change that the coupling makes in r²SCAN+U would leave a gap of 1.79 eV, but what it does to this partly filled shell there needn't hold in HSE06.", "The remaining notes are on the crystal's structure and ground state.", "The crystal's relaxation began in space group I4/m with 10 atoms in the primitive cell, and didn't keep that symmetry."]}, "run_times": {"this_property": ["HSE06 single point with band energies (20 atoms, 32 k-points, bands at 1 k-point, spin-polarised): 4.2 min on 16 vCPUs (AMD EPYC)."]}}